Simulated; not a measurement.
{"series": "Responses to fields and strains: GaN with 4 X on cation sites and 4 Ti on cation sites, in a cell of 48 formula units, stress-free", "what_changes": "the element X", "about": "These values are gathered from the members' own records, and the series may have further members that aren't given here. A pair of members is compared in the methods that have both. The methods disagree on it if two put it in opposite orders, each by more than any stated margin, and it's otherwise too close to tell if one is within that margin. Signs are counted likewise. A percentage is null where the mean size is within the margin. Agreement between methods doesn't show that they're right.", "quantities": [{"quantity": "the wurtzite phase's static permittivity along c", "methods_and_checks": ["DFT, for one domain at 0 K, from structures that the learned potential PET-MAD proposed. Each functional has its own relaxations. Against measurements, the static permittivity of stress-free cells in r²SCAN+rVV10 had errors of +0 to +1% (2 values) in GaN."], "members": [{"member": "Mg", "r²SCAN+rVV10": 11.87, "r²SCAN": 11.97, "PBEsol": 12.7, "LDA": 12.24, "HSE06": 11.61}, {"member": "Ca", "r²SCAN+rVV10": 13.01, "r²SCAN": 13.14, "PBEsol": 13.94, "LDA": 13.39, "HSE06": 12.77}, {"member": "Zn", "r²SCAN+rVV10": 12.26, "r²SCAN": 12.38, "PBEsol": 13.12, "LDA": 12.62, "HSE06": 11.96}, {"member": "Be", "r²SCAN+rVV10": 12.2, "r²SCAN": 12.33, "PBEsol": 12.97, "LDA": 12.5, "HSE06": 12.0}, {"member": "Sr", "r²SCAN+rVV10": 13.18, "r²SCAN": 13.36, "PBEsol": 14.12, "LDA": 13.56, "HSE06": 12.93}], "agreement": {"margin": 0.05, "all methods": {"on_each_member's_sign": {"agree": 5, "disagree": 0}, "on_each_pair's_order": {"agree": 9, "disagree": 0, "too_close_to_tell": 1}}, "r²SCAN against r²SCAN+rVV10": {"on_each_member's_sign": {"agree": 5, "disagree": 0}, "on_each_pair's_order": {"agree": 9, "disagree": 0, "too_close_to_tell": 1}, "mean_difference": 0.132, "mean_absolute_difference_as_percent_of_the_mean_size": 1.1, "mean_absolute_difference_in_changes_between_members_as_percent_of_their_mean_size": 5.0}, "PBEsol against r²SCAN+rVV10": {"on_each_member's_sign": {"agree": 5, "disagree": 0}, "on_each_pair's_order": {"agree": 10, "disagree": 0}, "mean_difference": 0.866, "mean_absolute_difference_as_percent_of_the_mean_size": 6.9, "mean_absolute_difference_in_changes_between_members_as_percent_of_their_mean_size": 12.8}, "LDA against r²SCAN+rVV10": {"on_each_member's_sign": {"agree": 5, "disagree": 0}, "on_each_pair's_order": {"agree": 10, "disagree": 0}, "mean_difference": 0.358, "mean_absolute_difference_as_percent_of_the_mean_size": 2.9, "mean_absolute_difference_in_changes_between_members_as_percent_of_their_mean_size": 5.2}, "HSE06 against r²SCAN+rVV10": {"on_each_member's_sign": {"agree": 5, "disagree": 0}, "on_each_pair's_order": {"agree": 9, "disagree": 0, "too_close_to_tell": 1}, "mean_difference": -0.25, "mean_absolute_difference_as_percent_of_the_mean_size": 2.0, "mean_absolute_difference_in_changes_between_members_as_percent_of_their_mean_size": 6.4}}}, {"quantity": "the wurtzite phase's e33, in C/m²", "methods_and_checks": ["DFT, for one domain at 0 K, from structures that the learned potential PET-MAD proposed. Each functional has its own relaxations. This quantity wasn't checked against measurements in GaN."], "members": [{"member": "Mg", "r²SCAN+rVV10": 0.99, "r²SCAN": 0.92, "PBEsol": 0.97, "LDA": 1.05, "HSE06": 0.94}, {"member": "Ca", "r²SCAN+rVV10": 1.14, "r²SCAN": 1.09, "PBEsol": 1.15, "LDA": 1.19, "HSE06": 1.16}, {"member": "Zn", "r²SCAN+rVV10": 0.9, "r²SCAN": 0.83, "PBEsol": 0.87, "LDA": 0.94, "HSE06": 0.85}, {"member": "Be", "r²SCAN+rVV10": 0.78, "r²SCAN": 0.7, "PBEsol": 0.76, "LDA": 0.84, "HSE06": 0.73}, {"member": "Sr", "r²SCAN+rVV10": 0.84, "r²SCAN": 0.78, "PBEsol": 0.84, "LDA": 0.91, "HSE06": 0.82}], "agreement": {"margin": 0.015, "all methods": {"on_each_member's_sign": {"agree": 5, "disagree": 0}, "on_each_pair's_order": {"agree": 10, "disagree": 0}}, "r²SCAN against r²SCAN+rVV10": {"on_each_member's_sign": {"agree": 5, "disagree": 0}, "on_each_pair's_order": {"agree": 10, "disagree": 0}, "mean_difference": -0.066, "mean_absolute_difference_as_percent_of_the_mean_size": 7.1, "mean_absolute_difference_in_changes_between_members_as_percent_of_their_mean_size": 8.0}, "PBEsol against r²SCAN+rVV10": {"on_each_member's_sign": {"agree": 5, "disagree": 0}, "on_each_pair's_order": {"agree": 10, "disagree": 0}, "mean_difference": -0.012, "mean_absolute_difference_as_percent_of_the_mean_size": 1.7, "mean_absolute_difference_in_changes_between_members_as_percent_of_their_mean_size": 11.5}, "LDA against r²SCAN+rVV10": {"on_each_member's_sign": {"agree": 5, "disagree": 0}, "on_each_pair's_order": {"agree": 10, "disagree": 0}, "mean_difference": 0.056, "mean_absolute_difference_as_percent_of_the_mean_size": 6.0, "mean_absolute_difference_in_changes_between_members_as_percent_of_their_mean_size": 8.0}, "HSE06 against r²SCAN+rVV10": {"on_each_member's_sign": {"agree": 5, "disagree": 0}, "on_each_pair's_order": {"agree": 10, "disagree": 0}, "mean_difference": -0.03, "mean_absolute_difference_as_percent_of_the_mean_size": 4.1, "mean_absolute_difference_in_changes_between_members_as_percent_of_their_mean_size": 19.5}}}, {"quantity": "the wurtzite phase's d33 with its plane clamped, in pm/V", "methods_and_checks": ["DFT, for one domain at 0 K, from structures that the learned potential PET-MAD proposed. Each functional has its own relaxations. This quantity wasn't checked against measurements in GaN."], "members": [{"member": "Mg", "r²SCAN+rVV10": 2.91, "r²SCAN": 2.71, "PBEsol": 3.02, "LDA": 3.06, "HSE06": 2.75}, {"member": "Ca", "r²SCAN+rVV10": 3.72, "r²SCAN": 3.6, "PBEsol": 3.99, "LDA": 3.87, "HSE06": 3.79}, {"member": "Zn", "r²SCAN+rVV10": 2.54, "r²SCAN": 2.34, "PBEsol": 2.58, "LDA": 2.62, "HSE06": 2.39}, {"member": "Be", "r²SCAN+rVV10": 2.12, "r²SCAN": 1.92, "PBEsol": 2.18, "LDA": 2.24, "HSE06": 2.0}, {"member": "Sr", "r²SCAN+rVV10": 2.73, "r²SCAN": 2.57, "PBEsol": 2.91, "LDA": 2.93, "HSE06": 2.64}], "agreement": {"margin": 0.05, "all methods": {"on_each_member's_sign": {"agree": 5, "disagree": 0}, "on_each_pair's_order": {"agree": 10, "disagree": 0}}, "r²SCAN against r²SCAN+rVV10": {"on_each_member's_sign": {"agree": 5, "disagree": 0}, "on_each_pair's_order": {"agree": 10, "disagree": 0}, "mean_difference": -0.176, "mean_absolute_difference_as_percent_of_the_mean_size": 6.3, "mean_absolute_difference_in_changes_between_members_as_percent_of_their_mean_size": 5.6}, "PBEsol against r²SCAN+rVV10": {"on_each_member's_sign": {"agree": 5, "disagree": 0}, "on_each_pair's_order": {"agree": 10, "disagree": 0}, "mean_difference": 0.132, "mean_absolute_difference_as_percent_of_the_mean_size": 4.7, "mean_absolute_difference_in_changes_between_members_as_percent_of_their_mean_size": 16.2}, "LDA against r²SCAN+rVV10": {"on_each_member's_sign": {"agree": 5, "disagree": 0}, "on_each_pair's_order": {"agree": 10, "disagree": 0}, "mean_difference": 0.14, "mean_absolute_difference_as_percent_of_the_mean_size": 5.0, "mean_absolute_difference_in_changes_between_members_as_percent_of_their_mean_size": 7.6}, "HSE06 against r²SCAN+rVV10": {"on_each_member's_sign": {"agree": 5, "disagree": 0}, "on_each_pair's_order": {"agree": 10, "disagree": 0}, "mean_difference": -0.09, "mean_absolute_difference_as_percent_of_the_mean_size": 4.2, "mean_absolute_difference_in_changes_between_members_as_percent_of_their_mean_size": 14.6}}}, {"quantity": "the wurtzite phase's thickness coupling kt², in %", "methods_and_checks": ["DFT, for one domain at 0 K, from structures that the learned potential PET-MAD proposed. Each functional has its own relaxations. This quantity wasn't checked against measurements in GaN."], "members": [{"member": "Mg", "r²SCAN+rVV10": 2.7, "r²SCAN": 2.3, "PBEsol": 2.5, "LDA": 2.9, "HSE06": 2.4}, {"member": "Ca", "r²SCAN+rVV10": 3.6, "r²SCAN": 3.3, "PBEsol": 3.6, "LDA": 3.8, "HSE06": 3.7}, {"member": "Zn", "r²SCAN+rVV10": 2.1, "r²SCAN": 1.7, "PBEsol": 1.9, "LDA": 2.2, "HSE06": 1.9}, {"member": "Be", "r²SCAN+rVV10": 1.5, "r²SCAN": 1.2, "PBEsol": 1.4, "LDA": 1.7, "HSE06": 1.4}, {"member": "Sr", "r²SCAN+rVV10": 1.9, "r²SCAN": 1.7, "PBEsol": 1.9, "LDA": 2.2, "HSE06": 1.8}], "agreement": {"margin": 0.15, "all methods": {"on_each_member's_sign": {"agree": 5, "disagree": 0}, "on_each_pair's_order": {"agree": 9, "disagree": 0, "too_close_to_tell": 1}}, "r²SCAN against r²SCAN+rVV10": {"on_each_member's_sign": {"agree": 5, "disagree": 0}, "on_each_pair's_order": {"agree": 9, "disagree": 0, "too_close_to_tell": 1}, "mean_difference": -0.32, "mean_absolute_difference_as_percent_of_the_mean_size": 13.6, "mean_absolute_difference_in_changes_between_members_as_percent_of_their_mean_size": 10.0}, "PBEsol against r²SCAN+rVV10": {"on_each_member's_sign": {"agree": 5, "disagree": 0}, "on_each_pair's_order": {"agree": 9, "disagree": 0, "too_close_to_tell": 1}, "mean_difference": -0.1, "mean_absolute_difference_as_percent_of_the_mean_size": 4.2, "mean_absolute_difference_in_changes_between_members_as_percent_of_their_mean_size": 12.0}, "LDA against r²SCAN+rVV10": {"on_each_member's_sign": {"agree": 5, "disagree": 0}, "on_each_pair's_order": {"agree": 9, "disagree": 0, "too_close_to_tell": 1}, "mean_difference": 0.2, "mean_absolute_difference_as_percent_of_the_mean_size": 8.5, "mean_absolute_difference_in_changes_between_members_as_percent_of_their_mean_size": 8.0}, "HSE06 against r²SCAN+rVV10": {"on_each_member's_sign": {"agree": 5, "disagree": 0}, "on_each_pair's_order": {"agree": 9, "disagree": 0, "too_close_to_tell": 1}, "mean_difference": -0.12, "mean_absolute_difference_as_percent_of_the_mean_size": 6.8, "mean_absolute_difference_in_changes_between_members_as_percent_of_their_mean_size": 18.0}}}, {"quantity": "the wurtzite phase's C33, in GPa", "methods_and_checks": ["DFT, for one domain at 0 K, from structures that the learned potential PET-MAD proposed. Each functional has its own relaxations. Against measurements, the stiffness of stress-free cells in r²SCAN+rVV10 had errors of −2 to +5% (5 values) in GaN."], "members": [{"member": "Mg", "r²SCAN+rVV10": 341.0, "r²SCAN": 338.0, "PBEsol": 321.0, "LDA": 343.0, "HSE06": 341.0}, {"member": "Ca", "r²SCAN+rVV10": 307.0, "r²SCAN": 303.0, "PBEsol": 288.0, "LDA": 309.0, "HSE06": 305.0}, {"member": "Zn", "r²SCAN+rVV10": 356.0, "r²SCAN": 353.0, "PBEsol": 338.0, "LDA": 361.0, "HSE06": 354.0}, {"member": "Be", "r²SCAN+rVV10": 369.0, "r²SCAN": 365.0, "PBEsol": 350.0, "LDA": 373.0, "HSE06": 367.0}, {"member": "Sr", "r²SCAN+rVV10": 309.0, "r²SCAN": 305.0, "PBEsol": 291.0, "LDA": 310.0, "HSE06": 309.0}], "agreement": {"margin": 1.5, "all methods": {"on_each_member's_sign": {"agree": 5, "disagree": 0}, "on_each_pair's_order": {"agree": 9, "disagree": 0, "too_close_to_tell": 1}}, "r²SCAN against r²SCAN+rVV10": {"on_each_member's_sign": {"agree": 5, "disagree": 0}, "on_each_pair's_order": {"agree": 10, "disagree": 0}, "mean_difference": -3.6, "mean_absolute_difference_as_percent_of_the_mean_size": 1.1, "mean_absolute_difference_in_changes_between_members_as_percent_of_their_mean_size": 1.8}, "PBEsol against r²SCAN+rVV10": {"on_each_member's_sign": {"agree": 5, "disagree": 0}, "on_each_pair's_order": {"agree": 10, "disagree": 0}, "mean_difference": -18.8, "mean_absolute_difference_as_percent_of_the_mean_size": 5.6, "mean_absolute_difference_in_changes_between_members_as_percent_of_their_mean_size": 2.9}, "LDA against r²SCAN+rVV10": {"on_each_member's_sign": {"agree": 5, "disagree": 0}, "on_each_pair's_order": {"agree": 9, "disagree": 0, "too_close_to_tell": 1}, "mean_difference": 2.8, "mean_absolute_difference_as_percent_of_the_mean_size": 0.8, "mean_absolute_difference_in_changes_between_members_as_percent_of_their_mean_size": 5.8}, "HSE06 against r²SCAN+rVV10": {"on_each_member's_sign": {"agree": 5, "disagree": 0}, "on_each_pair's_order": {"agree": 10, "disagree": 0}, "mean_difference": -1.2, "mean_absolute_difference_as_percent_of_the_mean_size": 0.4, "mean_absolute_difference_in_changes_between_members_as_percent_of_their_mean_size": 3.5}}}]}